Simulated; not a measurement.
{"formula": "Ca2Pt3AgAl4", "space_group": "P-4m2", "property": "electric field gradients and quadrupole couplings", "method": {"name": "r²SCAN", "program": "dft", "known_error": "These runs use's own PAW data, which differ from the ground state's."}, "notes": ["The gradients are for atoms at rest. Vzz is the tensor's principal value of largest size. A coupling is the size of eQVzz/h, for the isotope's tabulated quadrupole moment Q (Stone, IAEA, INDC(NDS)-0833, 2021). A site's number counts its element's sites in the structure's order.", "Spin–orbit coupling is left out, which can move the gradients at and beside Pt. In our tests it moved some heavy elements' by next to nothing, and Bi's in Bi₂Se₃ by over half.", "At Ca, Ag, Al1, Al2 and Al3, a coarser mesh of k-points may change the gradient by up to a quarter, or by 0.04 × 10²¹ V/m² where it is small."], "caution": "Some of these results are doubtful; see the notes after them.", "structure": {"cell": {"a": 4.296, "c": 10.341}, "sites": [["Ca", "2g", 0, 0.5, 0.2506], ["Pt", "1a", 0, 0, 0], ["Pt", "2g", 0, 0.5, 0.6302], ["Ag", "1b", 0.5, 0.5, 0], ["Al", "1c", 0.5, 0.5, 0.5], ["Al", "1d", 0, 0, 0.5], ["Al", "2g", 0, 0.5, 0.8686]], "relaxed_in": "r²SCAN", "starting_structure": "a calculated one from the Alexandria database"}, "values": {"sites": {"Ca": {"Vzz_1e21_V_per_m2": 1.41, "asymmetry": 0.28, "isotope": "43Ca", "quadrupole_coupling_size_MHz": 1.4, "highest_NQR_line_MHz": 0.297}, "Pt1": {"Vzz_1e21_V_per_m2": 6.28, "asymmetry": 0.0, "Vzz_axis": "along c"}, "Pt2": {"Vzz_1e21_V_per_m2": -3.54, "asymmetry": 0.08, "Vzz_axis": "along c (towards a neighbouring Al)"}, "Ag": {"Vzz_1e21_V_per_m2": 8.04, "asymmetry": 0.0}, "Al1": {"Vzz_1e21_V_per_m2": 0.15, "asymmetry": 0.0, "isotope": "27Al", "quadrupole_coupling_size_MHz": 0.541, "highest_NQR_line_MHz": 0.162}, "Al2": {"Vzz_1e21_V_per_m2": -0.06, "asymmetry": 0.0, "isotope": "27Al", "quadrupole_coupling_size_MHz": 0.212, "highest_NQR_line_MHz": 0.064}, "Al3": {"Vzz_1e21_V_per_m2": 1.66, "asymmetry": 0.79, "isotope": "27Al", "quadrupole_coupling_size_MHz": 5.88, "highest_NQR_line_MHz": 1.61}}}, "ground_state": {"method": "r²SCAN", "program": "dft", "energy_above_hull_meV_per_atom": 35, "magnetic_order": "none"}, "notes_on_the_results": {"notes": ["At Pt2, a coarser mesh of k-points changes the gradient by 6%.", "By Löwdin's projections in the DFT code, Pt1's d orbitals hold 9.12 electrons, and dxy + dx²−y² − (dxz + dyz)/2 − dz² is −0.07, with z along the axis of Vzz; Pt2's d orbitals hold 9.10 electrons, and dxy + dx²−y² − (dxz + dyz)/2 − dz² is +0.03, with z along the axis of Vzz. These counts move charge from anions to cations, so they compare only between sites with like neighbours, and to about 0.03 electron. A positive imbalance makes Vzz more positive, but uneven p orbitals, which aren't counted, often outweigh it.", "The gradient at Pt1 and Pt2 is what is left of large parts that cancel.", "We haven't compared a gradient at Pt1 and Pt2 with measurement, so the known error doesn't cover it."]}, "run_times": {"this_property": ["r²SCAN single point with electric field gradients (10 atoms, 2,048 k-points): 2.5 min on 4 vCPUs (Intel Xeon).", "r²SCAN single point with electric field gradients on a coarser k-mesh as a check (10 atoms, 968 k-points): 34 s on 4 vCPUs (Intel Xeon).", "r²SCAN single point (10 atoms, 486 k-points): 36 s on 4 vCPUs (AMD EPYC).", "Together these used 15 vCPU-minutes."]}}